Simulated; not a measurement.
{"formula": "TaMo4S10", "space_group": "P1", "property": "plasma frequency and Fermi velocity", "method": {"name": "r²SCAN+rVV10", "program": "The DFT code and BoltzTraP2 26.3.1", "known_error": "In our tests on 28 metals, its plasma frequencies missed the measured ones by 13% in the median and were mostly too high, most of all in the magnets Fe and FeSn, at 1.7 and 2.6 times the measured."}, "notes": ["BoltzTraP2 interpolated the bands from 1142 irreducible k-points. The sums over the Fermi surface are at 300 K, without spin–orbit coupling. The plasma frequency is Drude's, unscreened. All electrons are taken to have one mean free path λ, which isn't calculated. Correlations that make electrons heavier are left out."], "structure": {"cell": {"a": 5.572, "b": 6.331, "c": 8.512, "alpha": 73.29, "beta": 70.9, "gamma": 81.59}, "sites": [["Ta", "1a", 0, 0, 0], ["Mo", "1a", 0.205, 0.9998, 0.5972], ["Mo", "1a", 0.4001, 0, 0.2022], ["Mo", "1a", 0.602, 0.9999, 0.7978], ["Mo", "1a", 0.8022, 0.9999, 0.4028], ["S", "1a", 0.0513, 0.2552, 0.1527], ["S", "1a", 0.0853, 0.7444, 0.2548], ["S", "1a", 0.2549, 0.2552, 0.7453], ["S", "1a", 0.2887, 0.7444, 0.8472], ["S", "1a", 0.454, 0.2531, 0.3489], ["S", "1a", 0.4879, 0.7464, 0.4499], ["S", "1a", 0.6456, 0.255, 0.949], ["S", "1a", 0.6792, 0.7444, 0.051], ["S", "1a", 0.8534, 0.253, 0.5501], ["S", "1a", 0.887, 0.7463, 0.6513]], "relaxed_in": "r²SCAN+rVV10", "starting_structure": "a calculated one from the Materials Project"}, "values": {"plasma_frequency_eV": 1.82, "rms_fermi_velocity_1e5_m_per_s": 3.05, "resistivity_times_mean_free_path_1e-16_ohm_m2": 51.5, "lowest_plasma_frequency_eV": 1.44, "highest_plasma_frequency_eV": 2.29, "resistivity_times_mean_free_path_along_best_axis_1e-16_ohm_m2": 33.0, "resistivity_times_mean_free_path_along_worst_axis_1e-16_ohm_m2": 72.7}, "ground_state": {"method": "r²SCAN+rVV10", "program": "dft", "energy_above_hull_meV_per_atom": 1, "magnetic_order": "none"}, "notes_on_the_results": {"notes": ["The plasma frequency is 2.29 eV at 2° from a, 1.61 at 2° from the normal to the ac plane and 1.44 at 16° from the normal to the ab plane, with a root mean square of 1.82. On their own k-mesh, these sums have 0.25 states per eV and atom at the Fermi level.", "The resistivity times λ is 33.0 × 10⁻¹⁶ Ω m² along a, 70.3 at 13° from [1−1−1] and 72.7 at 22° from the normal to the ac plane, with a harmonic mean of 51.5.", "The remaining notes are on the crystal's structure and ground state.", "The ground state's Fermi level lies about 0.9 eV below a gap of about 0.7 eV, with 1 hole between them for every 15 atoms."]}, "run_times": {"this_property": ["r²SCAN+rVV10 single point with band energies, 5 runs (15 atoms, 196 k-points): from 28 s (bands at 152 k-points) to 85 s (bands at 1,142 k-points) on 16 vCPUs (AMD EPYC), summing to 3.9 min.", "BoltzTraP2, band interpolation and Boltzmann transport, 3 runs (15 atoms, 4 bands): from 3 s (152 irreducible k-points) to 6 s (1,142 irreducible k-points) on 4 vCPUs (AMD EPYC), summing to 13 s.", "Together these used 63 vCPU-minutes."]}}